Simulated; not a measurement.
{"formula": "C2H10BGa", "space_group": "P2_12_12_1", "property": "relaxed structure and formation energy", "method": {"name": "r²SCAN+rVV10", "program": "dft", "known_error": "On molecular and organic crystals with hydrogen in our tests, none with a Hubbard U, it put 14 formation energies 0.1 eV per atom below their measured enthalpies, and made volumes 5% too small, on average. Its competing phases and elements may have used any of our builds. Put on one zero, their energies agreed within 0.13 meV per atom in nine of ten, but about one magnetic run in fifty ended in another state."}, "notes": ["The hull is built from a list of measured and predicted phases of these elements, in the same method. Most of those were relaxed by a learned potential and then loosely by DFT, which in a few left the potential's cell as it was.", "The formation energy leaves out zero-point energy, which matters with so much hydrogen.", "The cohesive energy is relative to free atoms, and not to free molecules.", "An organic compound can lie far above the hull and still keep, since its bonds change only over high barriers.", "The groups are judged by their atoms' distances, and leave out bonds to metals.", "A label such as C1 counts that element's sites, in the structure's order.", "Our list of phases has no other structure of this formula, so none was compared.", "In a crystal of molecules, the gap in r²SCAN+rVV10 was typically 35 to 45% narrower than by G₀W₀ in our tests."], "values": {"formation_energy_eV_per_atom": -0.113, "energy_above_hull_meV_per_atom": 92, "cohesive_energy_eV_per_atom": 3.55, "band_gap_eV": 5.78, "gap_is_direct": false, "least_direct_gap_eV": 5.81, "density_g_per_cm3": 1.53, "volume_Å3_per_atom": 8.86, "magnetic_order": "none", "covalent_groups_of_non_metals_per_formula_unit": {"BH4": 1, "CH3": 2}, "dimensions_of_bonding": 0, "is_polar": false, "nearest_neighbours_Å": {"C–H": 1.09, "B–H": 1.2, "Ga–H": 1.88}, "neighbours": {"Ga": "3 H (1 at 1.88, 1 at 1.89 and 1 at 2.42 Å) and 2 C at 1.94 Å (C–Ga–C 143°)", "B": "4 H at 1.20 to 1.25 Å", "C1 and C2": "3 H at 1.09 Å and 1 Ga at 1.94 Å", "H1, H2, H4, H5, H8 and H10": "1 C at 1.09 Å", "H3": "1 B at 1.21 Å and 1 Ga at 2.42 Å", "H6 and H7": "1 B at 1.24 to 1.25 Å and 1 Ga at 1.88 to 1.89 Å", "H9": "1 B at 1.20 Å"}, "shortest_distances_of_other_pairs_Å": {"Ga–B": 2.27}, "lowest_mixture_of_other_formulas": [{"formula": "CH4", "space_group": "I-43m", "share_of_atoms": 0.714, "formation_energy_eV_per_atom": -0.258, "structure_is_from": "the Materials Project"}, {"formula": "Ga2B12H12", "space_group": "Fm-3", "share_of_atoms": 0.155, "formation_energy_eV_per_atom": -0.133, "structure_is_by_analogy": true}, {"formula": "H2", "space_group": "I4/mmm", "share_of_atoms": 0.071, "formation_energy_eV_per_atom": -0.004, "structure_is_from": "the Materials Project"}, {"formula": "Ga", "share_of_atoms": 0.059}], "energy_above_that_mixture_meV_per_atom": 92}, "measured": ["Measured at 220 K: a = 6.405 Å, b = 7.418 Å and c = 11.843 Å (Konietzny et al., Journal of the Chemical Society Dalton Transactions, 2001; COD 7010214). The relaxed volume is 11.8% smaller. In the measured cell, the relaxed fractional coordinates put every atom but H within 0.24 Å of its measured place, and every H within 0.42 Å. A measured place of H is often rough, above all where it was found with X-rays, which hardly see H and put it too near the atom that it is bonded to.", "Measured: volume 10.05 Å³/atom (220 K, diffraction)."], "structure": {"cell": {"a": 6.085, "b": 7.293, "c": 11.181}, "sites": [["Ga", "4a", 0.1113, 0.072, 0.3686], ["B", "4a", 0.0327, 0.8597, 0.1288], ["C", "4a", 0.0757, 0.4024, 0.0451], ["C", "4a", 0.1054, 0.9082, 0.7908], ["H", "4a", -0.007, 0.8304, 0.8473], ["H", "4a", -0.0132, 0.7627, 0.4475], ["H", "4a", 0.0635, 0.4787, 0.3165], ["H", "4a", 0.0354, 0.0427, 0.7722], ["H", "4a", 0.0851, 0.4406, 0.9509], ["H", "4a", 0.0859, 0.7379, 0.2021], ["H", "4a", 0.0985, 0.3015, 0.4477], ["H", "4a", 0.1269, 0.8361, 0.7062], ["H", "4a", 0.1984, 0.9052, 0.0781], ["H", "4a", 0.241, 0.4079, 0.0825]], "relaxed_in": "r²SCAN+rVV10", "before_relaxation": {"source": "a measured one from the Crystallography Open Database", "space_group": "P2_12_12_1", "cell": {"a": 6.405, "b": 7.418, "c": 11.843}, "sites": [["Ga", "4a", 0.1302, 0.0728, 0.3802], ["B", "4a", 0.0255, 0.8473, 0.1268], ["C", "4a", 0.0405, 0.3994, 0.0413], ["C", "4a", 0.1022, 0.9227, 0.8068], ["H", "4a", 0.0076, 0.846, 0.849], ["H", "4a", 0.021, 0.7805, 0.4514], ["H", "4a", 0.0434, 0.4613, 0.3269], ["H", "4a", 0.0459, 0.044, 0.8035], ["H", "4a", 0.0489, 0.4316, 0.9621], ["H", "4a", 0.0515, 0.7435, 0.1847], ["H", "4a", 0.0634, 0.2987, 0.4492], ["H", "4a", 0.1179, 0.8759, 0.7308], ["H", "4a", 0.1762, 0.8793, 0.084], ["H", "4a", 0.1796, 0.3988, 0.0737]]}}, "notes_on_the_results": {"notes": ["DFT reaches this structure both by itself and after a learned potential has taken the relaxation's first steps. No distortion of lower symmetry was looked for, except any that an order of spins or orbitals brings, so the crystal may be unstable against one.", "Its volume ends 12% smaller than in the measured structure from which it began. The calculation leaves out thermal and zero-point expansion.", "The strongest bonds, judged by their lengths, form separate GaBC₂H₁₀ groups, and the shortest contact between those is H–H at 2.29 Å. Between atoms other than H it is Ga–B at 3.13 Å.", "The formation energy is relative to α-Ga, α-rhombohedral B, graphite and H₂ molecules.", "The relaxed crystal is itself among the listed phases, and the Materials Project or the COD lists a sample in its space group.", "No moments survive from a start with parallel spins.", "The band gap is indirect, from Γ to a point near k = (0.31, 0, 0). The least direct gap lies at a point near k = (0.25, 0, 0). Here k is in the reciprocal axes of the conventional cell."]}, "run_times": {"relaxation_and_ground_state": ["The learned potential PET-MAD, first guess at the structure, which DFT may not use (56 atoms): 38 s on 4 vCPUs (AMD EPYC).", "r²SCAN+rVV10 single point, 2 runs (56 atoms, 18 k-points, spin-polarised): 24 to 29 s each on 16 vCPUs (Intel Xeon).", "r²SCAN+rVV10 relaxation, 4 runs (56 atoms): from 10 s (18 k-points, 8 steps) to 33 s (90 k-points, 2 steps) on 16 vCPUs, summing to 89 s.", "r²SCAN+rVV10 single point with band energies, 3 runs (56 atoms, 16 k-points): from 5 s (bands at 8 k-points) to 40 s (bands at 59 k-points) on 16 vCPUs, summing to 52 s.", "Together these used 54 vCPU-minutes."]}}